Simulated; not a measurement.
{"formula": "Pd4InSn", "space_group": "C2/m", "property": "Bader charges", "method": {"name": "r²SCAN, with Bader's analysis of the density", "program": "our DFT code", "known_error": "In our tests on over 100 crystals, our DFT code's and VASP's mean charges of an element differed by 0.01 e in the median, and by about 0.3 e at most, in perchlorates, where our DFT code's match a calculation with all the electrons."}, "notes": ["A Bader charge is not an oxidation state: in a salt it's usually smaller, and in an alloy it also counts how the atoms share the space.", "Our own script averages the atoms' charges, and gives any maximum of the density on a bond between two like atoms of a non-metal or metalloid to those atoms.", "Electrons between the atoms, as in an electride, count as an atom's unless the density has a maximum there.", "The values leave out spin–orbit coupling."], "values": {"mean_charges_e": {"Pd": -0.38, "In": 0.78, "Sn": 0.73}, "mean_basin_volumes_Å3": {"Pd": 17.1, "In": 15.0, "Sn": 16.3}}, "structure": {"cell": {"a": 4.748, "b": 8.863, "c": 4.752, "beta": 94.5}, "sites": [["Pd", "4g", 0, 0.3388, 0], ["Pd", "4h", 0, 0.1613, 0.5], ["In", "2a", 0, 0, 0], ["Sn", "2d", 0, 0.5, 0.5]], "relaxed_in": "r²SCAN", "starting_structure": "a calculated one from the Alexandria database"}, "ground_state": {"method": "r²SCAN", "program": "our DFT code", "energy_above_hull_meV_per_atom": 77, "magnetic_order": "none"}, "run_times": {"this_property": ["Our DFT code, r²SCAN single point with Bader charges (6 atoms, 10×10×10 k-mesh): 70 s on 4 vCPUs (Intel Xeon)."]}}